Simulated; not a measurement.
{"formula": "MoMnFe", "space_group": "Imma", "property": "a calculation that gave no result", "of": {"calculation": "magnetocrystalline anisotropy", "settings": {"functional": "r2SCAN", "self-consistent": false}}, "method": {"name": "magnetocrystalline anisotropy, for the crystal as relaxed in r²SCAN", "program": "dft"}, "notes": ["The remaining notes are on the crystal's structure and ground state.", "r²SCAN puts the magnetic metals Cr, Fe and Co too low in energy beside many of their compounds, so one that has been made can seem unstable, most of all where that element is among its competing phases.", "r²SCAN can give a metal moments that are too large, or that the real one lacks, and can choose the wrong order."], "caution": "The crystal's structure or ground state is in some doubt; see the notes after the results.", "structure": {"cell": {"a": 4.741, "b": 4.729, "c": 6.834}, "sites": [["Mo", "4e", 0, 0.25, 0.6241], ["Mn", "4c", 0.25, 0.25, 0.25], ["Fe", "4a", 0, 0, 0]], "relaxed_in": "r²SCAN", "starting_structure": "a calculated one from the Alexandria database"}, "ground_state": {"method": "r²SCAN", "program": "dft", "energy_above_hull_meV_per_atom": 172, "magnetic_order": "ferrimagnetic"}, "notes_on_the_results": {"notes": ["The anisotropy is not settled, since the spins' response to spin–orbit coupling comes out unstable. An unstable response may be the method's fault, or the calculated collinear order may be no minimum.", "The remaining notes are on the crystal's structure and ground state.", "In its magnetic order, a distortion strains the crystal by up to 1.1% and shifts atoms by up to 0.01 Å, which is averaged out in the structure that is given."]}, "run_times": {"this_calculation": ["r²SCAN single point with force-theorem magnetic anisotropy, stopped by an error, 3 runs (6 atoms, 8×8×8 k-mesh, spin-polarised): 27 to 48 s each on 16 vCPUs, summing to 1.9 min."]}}